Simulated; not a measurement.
{"formula": "Sc4Ru3Al", "space_group": "R-3m", "property": "surface energy and work function", "of": {"face": "(1 0 -1 1)", "terminations": ["Sc, with Ru at 0.48 Å, Sc at 0.98 Å and Ru at 1.44 Å beneath it as cut", "Al, with Sc at 0.50 Å beneath it as cut"]}, "method": {"name": "r²SCAN on a slab", "program": "dft", "known_error": "In our r²SCAN tests, work functions were 0.2 eV too low on average and up to 0.7 (37 faces of 16 crystals), and five elements' mean surface energies within 21% of measurement; compounds' are untested."}, "notes": ["The surface stress is rough: in our test on one face of a metal, it went from 0.8 to 1.9 N/m with the mesh and the thickness.", "The cut breaks 23.0 Sc–Ru (2.74 to 2.86 Å), 14.4 Sc–Sc (3.13 to 3.38 Å), 11.5 Sc–Al (2.84 to 2.90 Å) and 8.6 Ru–Al (3.19 Å) bonds per nm², for the two new faces together.", "The slab's two sides differ, so its energy and stress are their means, and any pair of numbers is in the order of the terminations.", "The slab is bare and stoichiometric. A learned potential (PET-OMat) chose its cut and starting positions, from which r²SCAN relaxed it, with its middle held. A reconstruction may have been missed, and no other thickness was tried."], "caution": "Some of these results are doubtful; see the notes after them.", "structure": {"cell": {"a": 4.569, "c": 22.464}, "sites": [["Sc", "6c", 0, 0, 0.1197], ["Sc", "6c", 0, 0, 0.371], ["Ru", "3a", 0, 0, 0], ["Ru", "6c", 0, 0, 0.2468], ["Al", "3b", 0, 0, 0.5]], "relaxed_in": "r²SCAN", "starting_structure": "a guess, made by putting other elements into another crystal's structure, and relaxing or resizing it with learned potentials", "slab": {"atoms": 24, "thickness_A": 11.7, "surface_cell": {"a": 4.57, "b": 7.94, "gamma": 106.7}}}, "values": {"mean_surface_energy_J_per_m2": 1.72, "work_function_eV": [3.2, 3.67], "mean_tensile_surface_stress_averaged_over_directions_N_per_m": 1.9, "outer_atoms_move_out_from_slab_middle_A": [{"Sc": -0.15}, {"Al": 0.05}]}, "ground_state": {"method": "r²SCAN", "program": "dft", "energy_above_hull_meV_per_atom": 3, "magnetic_order": "none"}, "notes_on_the_results": {"notes": ["Relaxing forms new Ru–Al bonds of 2.53 Å in place of severed ones.", "It moves Al atoms by up to 2.6 Å, so the values are of a face that has rearranged, and may no longer end as it was cut.", "Another cut of this face gives 1.72 J/m².", "The remaining notes are on the crystal's structure and ground state.", "Learned potentials relaxed some other structures of this formula and put them higher, and DFT didn't calculate them, so one may still be lower."]}, "run_times": {"this_property": ["The learned potential PET-OMat, first guess at the structure, which DFT may not use (8 atoms): 7 s on 4 vCPUs (AMD EPYC).", "The learned potential PET-OMat, screening and relaxations of candidate slabs, 3 runs (at most 112 atoms): from 40 s (1 face) to 4.2 min (14 faces) on 16 vCPUs (AMD EPYC), summing to 5.7 min.", "r²SCAN relaxation in a fixed cell, 7 runs (cell with vacuum): from 19 s (16 atoms, 64 k-points, 5 steps) to 6.0 min (48 atoms, 20 k-points, 12 steps) on 16 vCPUs (Intel Xeon), summing to 14 min.", "r²SCAN single point, 10 runs: from 41 s (24 atoms, 84 k-points, cell with vacuum) to 2.9 min (48 atoms, 42 k-points, cell with vacuum) on 16 vCPUs (Intel Xeon), summing to 13 min.", "r²SCAN single point, 3 runs: from 41 s (16 atoms, 144 k-points, cell with vacuum) to 1.8 min (8 atoms, 1,428 k-points) on 4 vCPUs (Intel Xeon), summing to 3.4 min.", "Together these used 9.0 vCPU-hours.", "These runs were for 7 cuts of its faces together."]}}